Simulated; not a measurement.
{"formula": "Tl2Ba2CaCu2O8", "space_group": "I4/mmm", "property": "effective masses", "method": {"name": "HSE06 without spin–orbit coupling or phonons, as the bare bands' conductivity masses, averaged over each edge's carriers at 300 K", "program": "dft"}, "notes": ["Spin–orbit coupling on its heavy atoms can change the masses markedly.", "The remaining notes are on the crystal's structure and ground state.", "r²SCAN binds monovalent Cu in oxides too weakly against divalent Cu and the metal, by about 0.1 eV for each Cu atom in our test against measurement. So it makes Cu₂O unstable against CuO and Cu, though the real one is stable.", "Without a U, r²SCAN can turn an insulating oxide or halide with moments into a metal.", "r²SCAN can give a metal moments that are too large, or that the real one lacks, and can choose the wrong order."], "caution": "Some of these results are doubtful; see the notes after them.", "values": {"electron_mass_mₑ": 1.4, "electron_mass_in_the_lightest_direction_mₑ": 1.2, "electron_mass_in_the_heaviest_direction_mₑ": 2.7, "electron_density_of_states_mass_mₑ": 1.2, "effective_density_of_conduction_states_at_300_K_per_cm3": 3.5e+19, "hole_mass_mₑ": 0.65, "hole_mass_in_the_lightest_direction_mₑ": 0.43, "hole_mass_in_the_heaviest_direction_mₑ": "over 50", "hole_density_of_states_mass_mₑ": 2.9, "effective_density_of_valence_states_at_300_K_per_cm3": 1.2e+20}, "structure": {"cell": {"a": 3.846, "c": 29.985}, "sites": [["Tl", "4e", 0, 0, 0.2878], ["Ba", "4e", 0, 0, 0.1166], ["Ca", "2a", 0, 0, 0], ["Cu", "4e", 0, 0, 0.4496], ["O", "4e", 0, 0, 0.2195], ["O", "4e", 0, 0, 0.3545], ["O", "8g", 0, 0.5, 0.0519]], "relaxed_in": "r²SCAN", "starting_structure": "a calculated one from the Materials Project"}, "ground_state": {"method": "r²SCAN", "program": "dft", "energy_above_hull_meV_per_atom": 3, "magnetic_order": "antiferromagnetic"}, "notes_on_the_results": {"notes": ["Electrons at 300 K, from the DFT code's levels in HSE06, without spin–orbit coupling, which isn't set up here for magnets. The sums are on a k-mesh of 4,800 points, calculated only where there are carriers. HSE06's levels were found at 162 distinct points, and give a gap of 0.57 eV.", "Over all their valleys, the conductivity mass is 1.17 mₑ in the ab plane and 2.69 along c, with a harmonic mean of 1.44. The density-of-states mass is 1.24 mₑ, and so the complexity factor is 0.8, which is that mass over the conductivity mass's harmonic mean in all three directions, both unrounded, to the power 3/2. Among the calculated states within 0.1 eV of the edge, the next band of its spin lies at least 1.23 eV higher at the same wavevector.", "The magnetic cell is twice as large as the crystal's primitive cell. That folds the bands, so the next band can be the same one, brought from another wavevector.", "In these bands the largest site moment is 0.65 μB, against r²SCAN's 0.44 μB. The masses are averaged over any magnetic domains, with the moments held in their order, which a real crystal may have lost at 300 K.", "Holes at 300 K, from the DFT code's levels in HSE06, without spin–orbit coupling, which isn't set up here for magnets. The sums are on a k-mesh of 3,872 points, calculated only where there are carriers. HSE06's levels were found at 127 distinct points, and give a gap of 0.57 eV.", "Over all their valleys, the conductivity mass is 0.43 mₑ in the ab plane and over 1000 along c, with a harmonic mean of 0.65. The density-of-states mass is 2.87 mₑ, and so the complexity factor is 9.4, which is that mass over the conductivity mass's harmonic mean in all three directions, both unrounded, to the power 3/2. Somewhere among the calculated states within 0.1 eV of the edge and the valleys within 0.2 eV, the band meets the next of its spin.", "A mass over 50 mₑ is only rough.", "HSE06 can misplace one valley against another by 0.1 eV. The assured values, the least that such an error leaves, are 1.83 mₑ for the density-of-states mass and 4.8 for the complexity factor, with no valley beyond 0.2 eV moved towards the edge. Such an error would hardly change the conductivity mass.", "In these bands the largest site moment is 0.65 μB, against r²SCAN's 0.44 μB. The masses are averaged over any magnetic domains, with the moments held in their order, which a real crystal may have lost at 300 K. Among opposed moments, carriers in the magnetic shell's own bands disturb the spins as they move, which these bands leave out. That can make them several times heavier, above all with spin ½.", "The remaining notes are on the crystal's structure and ground state.", "Learned potentials relaxed some other structures of this formula and put them higher, and DFT didn't calculate them, so one may still be lower."], "on_the_method": {"known_error": "We have no test on magnets or on so narrow a gap, and in our tests on 15 crystals without moments and with gaps over 1 eV, HSE06's electron masses were typically 10% from the measured ones, while holes' are less sure."}}, "run_times": {"this_property": ["HSE06 single point with band energies, 41 runs (30 atoms, 45 k-points, spin-polarised): from 93 s (bands at 7 k-points) to 2.4 min (bands at 8 k-points) on 32 vCPUs (AMD EPYC), summing to 79 min.", "PBEsol+U single point, 2 runs (30 atoms, 9 k-points, spin-polarised): 14 s each on 4 vCPUs (Intel Xeon).", "PBEsol+U search for the lowest filling of the orbitals (30 atoms, 9 k-points, spin-polarised, light settings): 24 s on 4 vCPUs (Intel Xeon).", "HSE06 single point with band energies (30 atoms, 45 k-points, bands at 7 k-points, spin-polarised): 12 min on 32 vCPUs (AMD EPYC).", "Together these used 49 vCPU-hours."]}}